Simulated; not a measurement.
{"formula": "ErCo9Si2", "space_group": "I4_1/amd", "property": "electric field gradients and quadrupole couplings", "method": {"name": "r²SCAN", "program": "our DFT code", "known_error": "In our tests on 74 crystals, none a known magnet or with a U, 83 quadrupole couplings lay typically 10% from the measured ones, but small ones can be far off, and in four salts with nearly degenerate d orbitals Fe's Mössbauer splittings were mostly 1.6 to 3 times too large."}, "notes": ["The gradients are for atoms at rest. Vzz is the tensor's principal value of largest size. A coupling is the size of eQVzz/h, for the isotope's tabulated quadrupole moment Q (Stone, IAEA, INDC(NDS)-0833, 2021). A site's number counts its element's sites in the structure's order.", "The gradients are those of the magnetic state, whose order, uneven filling of the orbitals or slight distortion can give a site a gradient or an asymmetry that the structure's symmetry forbids. Where it makes a site's atoms differ, the largest is given. An NQR line leaves out the hyperfine field of that order, which would split it.", "In our tests on five metals of lanthanides with 4f in the core, each relaxed in both codes, our DFT code's and VASP's gradients at atoms other than the lanthanide and Pt differed by up to a quarter, and small ones and their asymmetries by more.", "Any hyperfine field from the 4f moments of Er is left out.", "The remaining notes are on the crystal's structure and ground state.", "Er is calculated as trivalent, with its 4f electrons held in the core, so their moment and levels are left out. Its PAW file is pslibrary's, regenerated with an added f projector that was set by agreement with VASP.", "r²SCAN puts the magnetic metals Cr, Fe and Co too low in energy beside many of their compounds, so one that has been made can seem unstable, most of all where that element is among its competing phases.", "r²SCAN can give a metal moments that are too large, or that the real one lacks, and can choose the wrong order."], "caution": "Some of these results are doubtful; see the notes after them.", "values": {"sites": {"Er": {"Vzz_1e21_V_per_m2": null}, "Co1": {"Vzz_1e21_V_per_m2": 8.18, "asymmetry": 0.0, "Vzz_axis": "along c", "isotope": "59Co", "quadrupole_coupling_size_MHz": 83.1, "highest_NQR_line_MHz": 17.8}, "Co2": {"Vzz_1e21_V_per_m2": 2.76, "asymmetry": 0.75, "Vzz_axis": "at 48° to its shortest bond (to Co)", "isotope": "59Co", "quadrupole_coupling_size_MHz": 28.0, "highest_NQR_line_MHz": 5.64}, "Si": {"Vzz_1e21_V_per_m2": 2.3, "asymmetry": 0.36}}}, "structure": {"origin_choice": 2, "cell": {"a": 9.541, "c": 6.353}, "sites": [["Er", "4a", 0, 0.75, 0.125], ["Co", "4b", 0, 0.25, 0.375], ["Co", "32i", 0.1213, 0.0431, 0.1866], ["Si", "8d", 0, 0, 0.5]], "relaxed_in": "r²SCAN", "starting_structure": "a calculated one from the Materials Project"}, "ground_state": {"method": "r²SCAN", "program": "our DFT code", "energy_above_hull_meV_per_atom": 92, "magnetic_order_without_4f_moments": "ferromagnetic"}, "notes_on_the_results": {"notes": ["In 10²¹ V/m², Vzz comes out as +3.93 (asymmetry 0.00) at Er. That isn't given as a value, since the 4f electrons are frozen as a round shell, which leaves out their own gradient.", "By Löwdin's projections, Co1's d orbitals hold 7.80 electrons, and dxy + dx²−y² − (dxz + dyz)/2 − dz² is +0.20, with z along the axis of Vzz; Co2's d orbitals hold 7.83 electrons, and dxy + dx²−y² − (dxz + dyz)/2 − dz² is +0.07, with z along the axis of Vzz. These counts move charge from anions to cations, so they compare only between sites with like neighbours, and to about 0.03 electron. A positive imbalance makes Vzz more positive, but uneven p orbitals, which aren't counted, often outweigh it.", "At Si, a coarser mesh of k-points may change the gradient by up to a quarter, or by 0.04 × 10²¹ V/m² where it is small."]}, "run_times": {"this_property": ["Our DFT code, r²SCAN single point with electric field gradients, 2 runs (24 atoms, spin-polarised): 73 s (320 k-points) and 2.1 min (640 k-points) on 16 vCPUs (AMD EPYC).", "Our DFT code, r²SCAN single point (24 atoms, 320 k-points, spin-polarised): 1.7 min on 16 vCPUs (AMD EPYC).", "Together these used 81 vCPU-minutes."]}}